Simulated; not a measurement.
{"formula": "Rb3OBr", "space_group": "Pm-3m", "property": "lattice thermal conductivity", "of": {"temperature_K": 300}, "method": {"name": "harmonic phonons by finite displacements in r²SCAN+rVV10", "program": "Our DFT code for the forces and phonopy 4.13 for the interpolation, with our own scripts for the force constants and sums", "known_error": "In our tests of r²SCAN, 11 of 136 crystals with a measured structure had an imaginary mode, and in 7 crystals whose lowest mode was at 20i to 73i cm⁻¹, VASP's lay within 9 cm⁻¹ of it."}, "notes": ["The remaining notes are on the crystal's structure and ground state.", "A real form can lie above another if it is made at high pressure or temperature. DFT can also misrank two forms, as r²SCAN puts rutile above anatase, and hcp Co above bcc."], "caution": "Some of these results are doubtful; see the notes after them.", "structure": {"cell": {"a": 5.426}, "sites": [["Rb", "3c", 0, 0.5, 0.5], ["O", "1b", 0.5, 0.5, 0.5], ["Br", "1a", 0, 0, 0]], "relaxed_in": "r²SCAN+rVV10", "starting_structure": "a calculated one from the Materials Project"}, "values": {"conductivity_W_per_m_K": null}, "ground_state": {"method": "r²SCAN+rVV10", "program": "our DFT code", "energy_above_hull_meV_per_atom": 24, "magnetic_order": "none"}, "notes_on_the_results": {"notes": ["No conductivity was calculated, since the Boltzmann equation needs every phonon to be real.", "There are imaginary modes at 6 of the 10 wavevectors that were calculated. The lowest calculated mode is 24i cm⁻¹ at R. It has 100% of its kinetic energy on Rb. Rb moves furthest. So the crystal would probably distort at 0 K, unless zero-point motion prevents it. Heat can make such a structure stable, which harmonic phonons can't show.", "The remaining notes are on the crystal's structure and ground state.", "The crystal lies 24 meV per atom above another structure of this formula, one built by analogy with a form of Rb₃OCl, in space group Pnma.", "At its size, the gap in r²SCAN+rVV10 is typically 20 to 40% too narrow, by our tests, and can be under half the real one."]}, "run_times": {"this_property": ["Our DFT code, r²SCAN+rVV10 single point (5 atoms, 8×8×8 k-mesh): 8 s on 4 vCPUs (AMD EPYC).", "Our DFT code, r²SCAN+rVV10 single point, 24 runs: from 9 s (5 atoms, 8×8×8 k-mesh) to 43 s (20 atoms, 128 k-points) on 16 vCPUs (AMD EPYC), summing to 12 min.", "Our DFT code, r²SCAN DFPT permittivity and Born charges with their ground state (5 atoms, 256 k-points, further k-points of its own for the field's response): 19 s on 4 vCPUs (AMD EPYC).", "phonopy, phonon spectrum and thermal properties from given force constants (5 atoms): 2 s on 4 vCPUs (AMD EPYC).", "phonopy, phonon density of states from given force constants (5 atoms): 2 s on 4 vCPUs (AMD EPYC).", "Together these used 3.1 vCPU-hours."]}}